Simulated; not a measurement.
{"step": "acac* + H2O* → Hacac* + OH*", "abbreviations": {"Hacac": "acetylacetone (enol), C5H8O2", "acac": "acetylacetonate, C5H7O2"}, "face": "Ru(10-15)", "about": "Part of a network of reactions for the thermal atomic layer deposition of Ru on itself. The slab was cut from the crystal at rev-vdW-DF2's lattice (a = 2.711, c = 4.276 Å), and is 7.2 Å thick, with its lowest 50% of atoms held. It has narrow (0001) terraces, between steps of both close-packed sorts. In rev-vdW-DF2's tests of this slab with Cl, CO and an adatom, a finer k-mesh than the energies' moved an energy of adsorption by up to 0.01 eV (0.6%), a wider cell (where the site was the same) by 0.01 eV (0.6%), and more held layers by 0.13 eV (7.0%), where the percentages are of those energies' mean size.", "method": "Plane-wave PAW DFT in our DFT code. rev-vdW-DF2 made the structures and vibrations, from starts that learned potentials proposed, and r²SCAN+rVV10, optB88-vdW and RPBE are single points on those structures. optB88-vdW is close kin to rev-vdW-DF2, so their agreement shows little, and RPBE has no dispersion, so it binds large fragments too weakly. A star marks what is adsorbed. Each fragment is alone in its cell on a clean face, where a film that grows is crowded and rough. Energies are electronic, with no zero-point energy unless they say so. The slab is Ru80, with its lowest 40 atoms held, in a cell of 1.35 nm² by 25 Å, with a dipole correction. Its k-mesh is 2×2 shifted for structures and 3×3 for energies, which are extrapolated from a Gaussian smearing of 0.2 eV. Each energy had a search for lower electronic states. rev-vdW-DF2's also tested for a magnet, and the other methods have spin only where it found one. Wavenumbers are with the slab held still, so by the reduced mass the stretch of a bond to one of its atoms is too low, by up to about half where that atom is much the lighter. Reactants and products are each at their lowest found, and apart, from runs that aren't among those timed here. Atoms count as bonded within 1.22 times the sum of their covalent radii plus 0.1 Å, and hollows of different stacking aren't told apart.", "search": "The learned potential PET-MAD began 18 scans and 40 guesses with the bonds half made, and refined the lowest, which it also tried at 24 other places. Another learned potential climbed from 32 copies of the lowest tops. DFT tried 2 of the lowest paths, and a lower one may exist. Moves between sites and conformers are taken to be faster than the step. One calculator jumped between all these structures, which is the likely cause of any warning on its trajectory's energy.", "known_errors": ["Against 15 barriers of small molecules on Ru, Rh, Ir and NiAl, derived from measurements (three are those of functionals that match molecular beams, one of them RPBE), the mean absolute error was 0.41 eV (46% of the mean size) in rev-vdW-DF2, 0.50 (55%) in r²SCAN+rVV10, 0.35 (39%) in optB88-vdW and 0.16 (18%) in RPBE. On average rev-vdW-DF2 put the 7 from the gas 0.56 eV (77%) too low, the 5 splittings on the surface 0.29 eV (31%) too low and the 3 recombinations 0.28 eV (22%) too high. In rev-vdW-DF2, 29 differences between them of over 0.2 eV (0.87 on average) were 58% off, and 86% had the right sign. So rev-vdW-DF2 missed our pass mark (0.2 eV and 25%, with differences under 50% off and 85% right in sign). RPBE met it. Trends between faces are barely tested. No measured case had a halogen, a precursor or a large ligand, or was on Mo or a silicide.", "A random 162 steps were searched again on PET-MAD alone, about three times as hard and from another seed. In rev-vdW-DF2 its top was over 0.1 eV lower (about 14% of a typical barrier) in 24, and that much higher in 11. Only 10 of the lower ones were converged saddles that lead to the products, and those were at most 0.5 eV lower.", "As a test of the program alone, VASP made r²SCAN+rVV10 single points on the same structures for 1099 steps of smaller fragments without spin. Its barriers differed from our DFT code's by a mean 0.004 eV (0.6% of their mean size), and by at most 0.03."], "outcome": "The top is a saddle that was converged on DFT's forces, with a negative curvature along its mode. DFT relaxations from its two sides gave the structures before and after it. Those could stop at 0.05 eV/Å, so either may be a shelf and no true minimum.", "top_above_the_reactants_eV": {"r²SCAN+rVV10": 0.5, "optB88-vdW": 0.45, "RPBE": 0.79}, "reaction_energy_eV": {"rev-vdW-DF2": -0.22, "r²SCAN+rVV10": -0.25, "optB88-vdW": -0.22, "RPBE": -0.11, "range": "0.14 eV, 70% of their mean size (0.03 eV without RPBE)", "signs": "agree"}, "rates": {"about": "By transition-state theory, at kT/h over the highest in free energy of the top and the two sides, with no tunnelling, diffusion or count of equivalent paths. Where two fragments meet, a constant is per site, and is to be multiplied by both coverages. The adsorbate's atoms vibrate harmonically on a rigid slab, with imaginary modes and those under 50 cm⁻¹ raised to that, which understates the entropy of what is loosely bound.", "°C": [200, 300, 400], "forward": {"rev-vdW-DF2_zero_point_change_to_the_top_eV": -0.09, "rev-vdW-DF2_prefactor_over_the_top_at_300_°C_per_s": "1.9e+11", "log10_rate_constant_per_s": {"rev-vdW-DF2": [7.2, 7.9, 8.4], "r²SCAN+rVV10": [6.9, 7.7, 8.2], "optB88-vdW": [7.4, 8.1, 8.5], "RPBE": [3.8, 5.1, 6.0], "range": [3.6, 3.0, 2.5], "range_without_RPBE": [0.5, 0.4, 0.3]}}, "backward": {"rev-vdW-DF2_zero_point_change_to_the_top_eV": -0.12, "rev-vdW-DF2_prefactor_over_the_top_at_300_°C_per_s": "2.1e+12", "log10_rate_constant_per_s": {"rev-vdW-DF2": [6.3, 7.3, 8.1], "r²SCAN+rVV10": [5.6, 6.8, 7.6], "optB88-vdW": [6.5, 7.5, 8.2], "RPBE": [3.9, 5.4, 6.4], "range": [2.6, 2.1, 1.8], "range_without_RPBE": [0.9, 0.7, 0.6]}}}, "in_rev-vdW-DF2": {"apart": {"acac*": "O to 1 Ru (×2); C to 1 Ru (×2)", "H2O*": "O to 1 Ru", "Hacac*": "O to 1 Ru (×2); C to 1 Ru (×2)", "OH*": "O to 2 Ru"}, "along_the_path": {"before": {"eV_against_the_top_on_the_structures_mesh": -0.09, "parting_O15–H16_Å": 1.02, "forming_O6–H16_Å": 1.63, "bonded": "C to 1 Ru (×2); O to 1 Ru (×3)"}, "top": {"eV_against_the_top_on_the_structures_mesh": 0.0, "parting_O15–H16_Å": 1.23, "forming_O6–H16_Å": 1.22, "bonded": "C to 1 Ru (×2); O to 1 Ru (×3)"}, "after": {"eV_against_the_top_on_the_structures_mesh": -0.08, "parting_O15–H16_Å": 1.63, "forming_O6–H16_Å": 1.03, "bonded": "C to 1 Ru (×2); O to 1 Ru (×2); O to 2 Ru"}}, "at_the_top": {"bonds_to_the_slab_Å": {"C5–Ru(s)": [2.17], "O6–Ru(s)": [2.17], "C7–Ru(s)": [2.2], "O14–Ru(s)": [2.04], "O15–Ru(s)": [2.25]}, "own_bonds_Å": {"C1–C5": 1.5, "C5–O6": 1.41, "C5–C7": 1.45, "C7–C9": 1.43, "C9–C10": 1.51, "C9–O14": 1.32, "O6–H16": 1.22, "O15–H16": 1.23}, "bader_charge_e": -0.96, "bader_charges_e": {"C1": 0.01, "C5": 0.39, "O6": -1.06, "C7": -0.13, "C9": 0.65, "C10": 0.01, "O14": -1.07, "O15": -1.12}, "work_function_eV": {"clean": 4.87, "with_it": 4.36}, "d_band_centre_of_the_bonded_atoms_when_clean_eV": -1.38, "largest_move_of_a_slab_atom_Å": 0.09, "wavenumbers_cm-1": "804i 63 80 108 121 144 151 193 226 245 270 292 322 332 354 411 453 460 504 574 582 643 741 793 827 884 953 986 990 1004 1092 1176 1239 1305 1342 1343 1373 1396 1412 1422 1425 1438 1483 2893 2931 2953 2991 3033 3048 3056 3612", "structure_Å": "C1 0.00 0.00 2.13; H2 0.33 -1.04 2.21; H3 -0.32 0.35 3.13; H4 -0.87 0.04 1.45; C5 1.13 0.87 1.66; O6 0.82 2.24 1.56; C7 2.50 0.61 2.06; H8 3.12 1.45 2.36; C9 3.12 -0.67 2.09; C10 4.55 -0.76 2.56; H11 4.53 -1.04 3.63; H12 5.08 0.19 2.45; H13 5.09 -1.55 2.02; O14 2.50 -1.82 1.90; O15 -1.56 2.49 1.01; H16 -0.37 2.38 1.32; H17 -2.13 2.41 1.80; Ru(s) 2.28 0.41 -0.12; Ru(s) 1.96 3.04 -0.10; Ru(s) 2.59 -2.28 -0.09; Ru(s) -2.33 1.29 -0.74"}}, "run_times": ["a search for a fragment's poses with the learned potential PET-MAD (94 atoms): 1,312 s on 16 vCPUs (Intel Xeon).", "a search for a step's saddles with the learned potential PET-MAD (97 atoms): 1,130 s on 16 vCPUs (Intel Xeon).", "rev-vdW-DF2 search for a saddle and its ends in our DFT code, with the learned potential PET-MAD choosing the steps (97 atoms): 5,926 s on 16 vCPUs (Intel Xeon).", "rev-vdW-DF2 relaxation of a slab in our DFT code (80 atoms): 45 s on 16 vCPUs (AMD EPYC).", "rev-vdW-DF2 single point on a slab in our DFT code, with a search for lower electronic states, 3 runs (80 to 97 atoms): 31 to 776 s each on 16 vCPUs (AMD EPYC, Intel Xeon).", "r²SCAN+rVV10 single point on a slab in our DFT code, with a search for lower electronic states, 2 runs (80 to 97 atoms): 170 to 220 s each on 16 vCPUs (AMD EPYC).", "optB88-vdW single point on a slab in our DFT code, with a search for lower electronic states, 2 runs (80 to 97 atoms): 45 to 287 s each on 16 vCPUs (AMD EPYC, Intel Xeon).", "RPBE single point on a slab in our DFT code, with a search for lower electronic states, 2 runs (80 to 97 atoms): 39 to 189 s each on 16 vCPUs (AMD EPYC, Intel Xeon).", "searches for saddles and their ends with a learned potential, and not DFT (97 atoms): 26 s on one shared H100.", "rev-vdW-DF2 force constants of an adsorbate by finite differences in our DFT code, 3 runs (97 atoms): 1,129 to 2,653 s each on 16 vCPUs (Intel Xeon)."]}